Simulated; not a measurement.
{"formula": "Sr6Cr2RuO12", "space_group": "P-1", "property": "relaxed structure and formation energy", "method": {"name": "r²SCAN+U (U = 1 eV on Cr)", "program": "dft", "known_error": "On oxides and halides with a U in our tests, it missed measured formation enthalpies by 0.03 eV per atom and volumes by 1% on average. Its competing phases and elements may have used any of our builds. Put on one zero, their energies agreed within 0.13 meV per atom in nine of ten, but about one magnetic run in fifty ended in another state."}, "notes": ["A learned potential took the relaxation's first steps, and DFT finished it. No distortion of lower symmetry was looked for, except any that an order of spins or orbitals brings, so the crystal may be unstable against one.", "The hull is built from a list of measured and predicted phases of these elements, in the same method. Most of those were relaxed by a learned potential and then loosely by DFT, which in a few left the potential's cell as it was.", "The energies of the metals with a U, and of O₂, F₂ and Cl₂, each have a shift that is fitted to measured formation enthalpies.", "A label such as Sr1 counts that element's sites, in the structure's order.", "The formation energy is relative to fcc Sr (ferromagnetic in r²SCAN, unlike the real metal; the moments lower that metal by about 8 meV per Sr atom), Cr's fitted energy, hcp Ru and O₂'s fitted energy.", "The calculation leaves out spin–orbit coupling, which is strong on Ru, and can change or remove the moments, and with them the order and any gap.", "r²SCAN+U can choose the wrong magnetic order, or give one to a crystal that really has none.", "With a U, an order of the d orbitals can distort a crystal far more than it really does."], "caution": "Some of these results are doubtful; see the notes after them.", "structure": {"cell": {"a": 5.44, "b": 6.847, "c": 8.564, "alpha": 112.11, "beta": 107.66, "gamma": 90.34}, "sites": [["Sr", "2i", 0.1168, 0.7134, 0.2432], ["Sr", "2i", 0.2139, 0.2904, 0.4359], ["Sr", "2i", 0.4521, 0.7078, 0.9033], ["Cr", "2i", 0.3363, 0.9993, 0.6634], ["Ru", "1a", 0, 0, 0], ["O", "1b", 0, 0, 0.5], ["O", "1f", 0.5, 0, 0.5], ["O", "2i", 0.0522, 0.3176, 0.1057], ["O", "2i", 0.1731, 0.0003, 0.8347], ["O", "2i", 0.28, 0.6843, 0.5631], ["O", "2i", 0.328, 0.0004, 0.1685], ["O", "2i", 0.3859, 0.316, 0.7736]], "relaxed_in": "r²SCAN+U (U = 1 eV on Cr)", "before_relaxation": {"source": "a guess, made by putting other elements into another crystal's structure, and relaxing or resizing it with learned potentials", "space_group": "C2/m", "cell": {"a": 16.302, "b": 5.434, "c": 6.841, "beta": 113.38}, "sites": [["Sr", "4i", 0.1221, 0, 0.7122], ["Sr", "4i", 0.2184, 0, 0.2907], ["Sr", "4i", 0.4512, 0, 0.7068], ["Cr", "4i", 0.3324, 0, 0.9997], ["Ru", "2a", 0, 0, 0], ["O", "4e", 0.25, 0.25, 0], ["O", "4i", 0.053, 0, 0.3177], ["O", "4i", 0.2807, 0, 0.6831], ["O", "4i", 0.3863, 0, 0.3178], ["O", "8j", 0.0837, 0.2512, 0.9994]]}}, "values": {"formation_energy_eV_per_atom": -2.713, "energy_above_hull_meV_per_atom": 6, "band_gap_eV": 0.16, "density_g_per_cm3": 5.49, "volume_Å3_per_atom": 13.28, "magnetic_order": "ferrimagnetic", "kind_of_order_is_decided_in_this_method": false, "net_moment_μB_per_formula_unit": 2.0, "dimensions_of_bonding": 3, "is_polar": false, "nearest_neighbours_Å": {"Cr–O": 1.87, "Ru–O": 1.92, "Sr–O": 2.46}, "neighbours": {"Sr1, Sr2 and Sr3": "9 O at 2.46 to 2.77 Å", "Cr": "6 O at 1.87 to 1.99 Å [CrO₆ octahedron]", "Ru": "6 O (4 at 1.92 and 2 at 2.00 Å) [RuO₆ octahedron]", "O1 and O2": "2 Cr at 1.87 to 1.94 Å (180° apart) and 4 Sr at 2.59 to 2.65 Å", "O3": "1 Ru at 2.00 Å and 5 Sr at 2.49 to 2.77 Å", "O4 and O6": "1 Ru at 1.92 Å, 1 Cr at 1.93 to 1.95 Å (Ru–O–Cr 178 to 179°) and 4 Sr at 2.64 to 2.70 Å", "O5 and O7": "1 Cr at 1.98 to 1.99 Å and 5 Sr at 2.46 to 2.76 Å"}, "shortest_distances_of_other_pairs_Å": {"Sr–Cr": 3.2, "Sr–Ru": 3.28, "Sr–Sr": 3.63, "Cr–Cr": 3.75, "Cr–Ru": 3.85}, "lowest_mixture_of_other_formulas": [{"formula": "Sr8Cr3RuO16", "space_group": "I4/mmm", "share_of_atoms": 0.667, "formation_energy_eV_per_atom": -2.74, "structure_is_by_analogy": true}, {"formula": "Sr4CrRuO8", "space_group": "Cmmm", "share_of_atoms": 0.333, "formation_energy_eV_per_atom": -2.678, "structure_is_by_analogy": true}], "energy_above_that_mixture_meV_per_atom": 6}, "notes_on_the_results": {"notes": ["The crystal's relaxation began in space group C2/m with 21 atoms in the primitive cell, and didn't keep that symmetry.", "Through its 9 O, Sr1 shares faces with 5 Sr, 3 Cr and 1 Ru, edges with 4 Sr, and corners with 8 Sr and 1 Ru. Through its 9 O, Sr2 shares faces with 5 Sr, 3 Cr and 1 Ru, edges with 4 Sr, and corners with 8 Sr and 1 Cr. Through its 9 O, Sr3 shares faces with 5 Sr, 2 Cr and 2 Ru, edges with 4 Sr, and corners with 8 Sr and 1 Cr. Through its 6 O, Cr shares faces with 8 Sr, and corners with 2 Sr, 2 Cr (Cr–O–Cr 180°) and 2 Ru. Through its 6 O, Ru shares faces with 8 Sr, and corners with 2 Sr and 4 Cr.", "Another structure of this formula, one built by analogy with a form of Sr₆RuIr₂O₁₂, in space group P1, lies 1 meV per atom above the crystal, which counts as a tie, and has nearly the same volume.", "The magnetic order is undecided, since the lowest states are too close to rank with confidence.", "Occupations of the d shells' natural orbitals, out of 1 for each spin, with U = 1 eV on Cr: Cr, majority 0.97, 0.96, 0.69, 0.38, 0.32 and minority 0.30, 0.27, 0.16, 0.15, 0.14.", "The electrons with a U may settle in several states, and this is the lowest that a search found in this cell. The orbitals with a U have less symmetry than the starting structure, and the atoms were free to follow.", "Whether the band gap is direct is left open, since the calculated cell is nearly 3 copies of a smaller one, whose bands it folds together.", "The crystal has moments on Ru, which has no U, and in our tests on such compounds so narrow a gap in r²SCAN+U was typically a seventh of HSE06's."]}, "run_times": {"relaxation_and_ground_state": ["The learned potential PET-OMat, first guess at the structure, which DFT may not use (21 atoms): 10 s on 4 vCPUs (Intel Xeon).", "r²SCAN+U single point, 6 runs (21 atoms, 36 k-points, spin-polarised): 34 to 56 s each on 4 vCPUs (AMD EPYC), summing to 4.6 min.", "r²SCAN+U single point, 45 runs: from 10 s (21 atoms, 84 k-points, light settings) to 2.5 min (21 atoms, 96 k-points, spin-polarised, light settings) on 16 vCPUs (AMD EPYC), summing to 23 min.", "r²SCAN+U search for the lowest filling of the orbitals, 3 runs (21 atoms, spin-polarised, light settings): from 31 s (12 k-points) to 6.5 min (9 k-points) on 4 vCPUs (AMD EPYC), summing to 10 min.", "r²SCAN+U relaxation, 8 runs (21 atoms, spin-polarised): from 34 s (84 k-points, 4 steps) to 5.5 min (180 k-points, 9 steps) on 16 vCPUs (AMD EPYC), summing to 13 min.", "r²SCAN+U single point with band energies, 3 runs (21 atoms, 180 k-points, spin-polarised): from 46 s (bands at 45 k-points) to 76 s (bands at 96 k-points) on 16 vCPUs (AMD EPYC), summing to 3.2 min.", "Together these used 11 vCPU-hours."]}}